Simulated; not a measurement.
{"formula": "LaRh2P", "space_group": "Cmcm", "property": "relaxed structure and formation energy", "method": {"name": "r²SCAN", "program": "dft", "known_error": "On compounds other than oxides and halides in our tests, it missed measured formation enthalpies by 0.06 eV per atom and volumes by 1.6% on average. Its competing phases and elements may have used one too. Put on one zero, their energies agreed within 0.13 meV per atom in nine of ten, but about one magnetic run in fifty ended in another state."}, "notes": ["A learned potential took the relaxation's first steps, and DFT finished it. No distortion of lower symmetry was looked for, except any that an order of spins or orbitals brings, so the crystal may be unstable against one.", "The hull is built from a list of measured and predicted phases of these elements, in the same method. Most of those were relaxed by a learned potential and then loosely by DFT, which in a few left the potential's cell as it was.", "In our tests the cohesive energies of 22 transition metals missed by 0.4 eV per atom on average, and a compound carries its elements' errors in proportion.", "The states at the Fermi level are averaged over about 0.1 eV.", "A label such as Rh1 counts that element's sites, in the structure's order.", "The formation energy is relative to double hcp La, fcc Rh and black P (measured enthalpies usually start from red P or else from white P, which lies higher).", "Our list of phases has no other structure of this formula, so none was compared."], "structure": {"cell": {"a": 4.014, "b": 18.321, "c": 3.981}, "sites": [["La", "4c", 0, 0.0995, 0.25], ["Rh", "4c", 0, 0.4484, 0.25], ["Rh", "4c", 0, 0.7505, 0.25], ["P", "4c", 0, 0.3222, 0.25]], "relaxed_in": "r²SCAN", "before_relaxation": {"source": "a calculated one from the Open Quantum Materials Database", "space_group": "Cmcm", "cell": {"a": 4.038, "b": 18.365, "c": 4.007}, "sites": [["La", "4c", 0, 0.1005, 0.25], ["Rh", "4c", 0, 0.4494, 0.25], ["Rh", "4c", 0, 0.7503, 0.25], ["P", "4c", 0, 0.3227, 0.25]]}}, "values": {"formation_energy_eV_per_atom": -1.157, "energy_above_hull_meV_per_atom": 0, "cohesive_energy_eV_per_atom": 5.71, "band_gap_eV": 0.0, "states_at_fermi_level_per_eV_per_atom": 0.46, "unenhanced_sommerfeld_coefficient_mJ_per_K2_per_mol_of_atoms": 1.08, "density_g_per_cm3": 8.52, "volume_Å3_per_atom": 18.3, "magnetic_order": "none", "dimensions_of_bonding": 3, "is_polar": false, "nearest_neighbours_Å": {"Rh–P": 2.31, "La–Rh": 2.96}, "neighbours": {"La": "10 Rh (4 at 2.96, 2 at 3.39 and 4 at 3.42 Å) and 4 P at 3.17 Å", "Rh1": "1 P at 2.31 Å, 2 Rh at 2.74 Å and 6 La (4 at 2.96 and 2 at 3.42 Å)", "Rh2": "4 P at 2.40 Å, 4 Rh at 2.83 Å and 4 La (2 at 3.39 and 2 at 3.42 Å) [RhP₄ tetrahedron]", "P": "5 Rh (1 at 2.31 and 4 at 2.40 Å) and 4 La at 3.17 Å"}, "shortest_distances_of_other_pairs_Å": {"La–La": 3.98}, "lowest_mixture_of_other_formulas": [{"formula": "La3Rh7P2", "space_group": "Cmmm", "share_of_atoms": 0.5, "formation_energy_eV_per_atom": -0.992, "structure_is_by_analogy": true}, {"formula": "La7Rh17P12", "space_group": "C2/m", "share_of_atoms": 0.3, "formation_energy_eV_per_atom": -1.214, "structure_is_by_analogy": true}, {"formula": "LaRhP", "space_group": "I4_1md", "share_of_atoms": 0.2, "formation_energy_eV_per_atom": -1.399, "structure_is_from": "the Materials Project"}], "energy_above_that_mixture_meV_per_atom": -16}, "notes_on_the_results": {"notes": ["Through its 4 P, La shares edges with 4 La and 4 Rh, and corners with 4 La (La–P–La 126°) and 12 Rh. Through its 1 P, Rh1 shares corners with 4 La and 4 Rh (Rh–P–Rh 123 to 124°). Through its 4 P, Rh2 shares edges with 4 La and 4 Rh, and corners with 8 La and 8 Rh (Rh–P–Rh 112 to 124°).", "The relaxed crystal is itself among the listed phases, one from OQMD.", "No lower state came from starting with parallel spins."]}, "run_times": {"relaxation_and_ground_state": ["The learned potential PET-MAD, first guess at the structure, which DFT may not use (8 atoms): 17 s on 4 vCPUs (AMD EPYC).", "r²SCAN single point, 5 runs (8 atoms): from 11 s (280 k-points, light settings) to 17 s (576 k-points) on 4 vCPUs (AMD EPYC), summing to 76 s.", "r²SCAN relaxation (8 atoms, 270 k-points, 7 steps): 14 s on 16 vCPUs (AMD EPYC).", "r²SCAN single point with band energies (8 atoms, 360 k-points, bands at 270 k-points): 12 s on 16 vCPUs (AMD EPYC).", "Together these used 13 vCPU-minutes."]}}